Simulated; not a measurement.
{"formula": "MgCo2", "space_group": "P6_3/mmc", "property": "surface energy and work function", "of": {"face": "(1 0 -1 1)", "termination": "half a plane of Co, with MgCo at 0.36 Å beneath it as cut"}, "method": {"name": "r²SCAN on a slab", "program": "dft", "known_error": "In our r²SCAN tests on four faces of Fe and Ni, work functions were 0.25 to 1.0 eV too low, and Fe's mean surface energy matched measurement; other magnets' are untested."}, "notes": ["The slab was started in the crystal's magnetic order, and no other was tried at the face.", "The surface stress is rough: in our test on one face of a metal, it went from 0.8 to 1.9 N/m with the mesh and the thickness.", "The moments are sizes, for each element's outermost atoms, however deep those lie. Each is within a sphere whose radius is about 0.4 of its atom's shortest bond, so a change in that bond at the face changes the value by that alone.", "The cut leaves half of one plane on each side, and a face that ends in a whole plane can have very different values.", "The slab is bare and stoichiometric. A learned potential (PET-OMat) chose its cut and starting positions, from which r²SCAN relaxed it. A reconstruction may have been missed, and no other thickness was tried.", "The remaining notes are on the crystal's structure and ground state.", "r²SCAN puts the magnetic metals Cr, Fe and Co too low in energy beside many of their compounds, so one that has been made can seem unstable, most of all where that element is among its competing phases.", "r²SCAN can give a metal moments that are too large, or that the real one lacks, and can choose the wrong order."], "structure": {"cell": {"a": 4.82, "c": 7.868}, "sites": [["Mg", "4f", "1/3", "2/3", 0.0621], ["Co", "2a", 0, 0, 0], ["Co", "6h", 0.8305, 0.661, 0.25]], "relaxed_in": "r²SCAN", "starting_structure": "a calculated one from the Materials Project", "slab": {"atoms": 72, "thickness_A": 11.1, "surface_cell": {"a": 9.23, "b": 9.64, "gamma": 105.1}}}, "values": {"surface_energy_J_per_m2": 1.85, "work_function_eV": 3.68, "tensile_surface_stress_averaged_over_directions_N_per_m": 1.5, "outer_atoms_move_out_from_slab_middle_A": {"Co": -0.18}, "moment_within_spheres_of_topmost_atoms_μB": {"Co": 1.97}, "their_moment_within_spheres_in_the_crystal_μB": {"Co": 1.87}}, "ground_state": {"method": "r²SCAN", "program": "dft", "energy_above_hull_meV_per_atom": 24, "magnetic_order": "ferromagnetic"}, "notes_on_the_results": {"notes": ["The cut breaks 39.6 Mg–Co (2.83 Å), 21.0 Co–Co (2.42 to 2.45 Å) and 11.6 Mg–Mg (2.95 to 2.96 Å) bonds per nm², for the two new faces together.", "Another cut of this face gives 1.87 J/m², as the mean of its two sides.", "The remaining notes are on the crystal's structure and ground state.", "Another structure of this formula, in space group P6_3/mmc too but with its atoms arranged differently, lies 5 meV per atom below the crystal."]}, "run_times": {"this_property": ["The learned potential PET-OMat, first guess at the structure, which DFT may not use (12 atoms): 7 s on 4 vCPUs (AMD EPYC).", "The learned potential PET-OMat, screening and relaxations of candidate slabs, 3 runs (at most 96 atoms): from 52 s (1 face) to 2.6 min (12 faces) on 16 vCPUs, summing to 4.5 min.", "r²SCAN relaxation in a fixed cell, 5 runs (spin-polarised, cell with vacuum): from 45 s (24 atoms, 64 k-points, 5 steps) to 11 min (36 atoms, 32 k-points, 8 steps) on 16 vCPUs (AMD EPYC), summing to 25 min.", "r²SCAN single point, 10 runs (spin-polarised): from 21 s (12 atoms, 1,296 k-points) to 6.1 min (72 atoms, 36 k-points, cell with vacuum) on 16 vCPUs (AMD EPYC), summing to 26 min.", "Together these used 15 vCPU-hours.", "These runs were for 5 cuts of its faces together."]}}